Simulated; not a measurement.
{"formula": "Sr3Ga3Ge2SbO14", "space_group": "P321", "property": "Bader charges", "method": {"name": "r²SCAN, with Bader's analysis of the density", "program": "our DFT code", "known_error": "In our tests on over 100 crystals, our DFT code's and VASP's mean charges of an element differed by 0.01 e in the median, and by about 0.3 e at most, in perchlorates, where our DFT code's match a calculation with all the electrons."}, "notes": ["A Bader charge is not an oxidation state: in a salt it's usually smaller, and in an alloy it also counts how the atoms share the space.", "Our own script averages the atoms' charges, and gives any maximum of the density on a bond between two like atoms of a non-metal or metalloid to those atoms.", "The values leave out spin–orbit coupling.", "The remaining notes are on the crystal's structure and ground state.", "The gap in r²SCAN is typically 20 to 30% too narrow, by our tests."], "structure": {"cell": {"a": 8.38, "c": 5.13}, "sites": [["Sr", "3e", 0.4284, 0, 0], ["Ga", "3f", 0.7548, 0, 0.5], ["Ge", "2d", "1/3", "2/3", 0.4715], ["Sb", "1a", 0, 0, 0], ["O", "2d", "1/3", "2/3", 0.8059], ["O", "6g", 0.0897, 0.2187, 0.769], ["O", "6g", 0.16, 0.6974, 0.3239]], "relaxed_in": "r²SCAN", "starting_structure": "a calculated one from the Materials Cloud three-dimensional crystals database, as copied in the data set Massive Atomic Diversity"}, "values": {"mean_charges_e": {"Sr": 1.68, "Ga": 1.97, "Ge": 2.41, "Sb": 3.08, "O": -1.35}, "mean_basin_volumes_Å3": {"Sr": 17.2, "Ga": 8.2, "Ge": 8.2, "Sb": 8.9, "O": 15.0}}, "ground_state": {"method": "r²SCAN", "program": "our DFT code", "energy_above_hull_meV_per_atom": 0, "magnetic_order": "none"}, "run_times": {"this_property": ["Our DFT code, r²SCAN single point with Bader charges (23 atoms, 180 k-points): 49 s on 4 vCPUs (AMD EPYC)."]}}